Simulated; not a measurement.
{"formula": "CsNdS2", "space_group": "R-3m", "property": "large polarons", "method": {"name": "r²SCAN+rVV10, by Fröhlich's model and Feynman's solution of it, from the band masses, the Born charges and the vibrations at Γ, with the response to a field in r²SCAN", "program": "our DFT code", "known_error": "In our tests on six simple semiconductors and halides, the electrons' coupling lay within 20% of the value that follows from measurements in five (listed by Devreese, arXiv:cond-mat/0004497) and was half of it in CuCl (whose measured phonon we took from memory), and holes, edges of d or f bands and compounds of Pb, Bi or Po weren't tested; none of those tests used our PAW files with 4f in the core."}, "notes": ["With 4f held in the core, the band edges are those of the other electrons, and the real crystal may have a 4f level between them.", "Masses are in electron masses, at the polar phonons' energy from each band edge, and α is the Fröhlich coupling. The model leaves out short-range forces, which can trap a carrier whatever its α.", "Here k is in the reciprocal vectors of the cell that is given.", "The remaining notes are on the crystal's structure and ground state.", "Nd is calculated as trivalent, with its 4f electrons held in the core, so their moment and levels are left out. Its PAW file is pslibrary's, regenerated with an added f projector that was set by agreement with VASP.", "The gap in r²SCAN+rVV10 is usually too narrow, but the 4f levels that are left out, above all Pr's and Tb's, can really lie inside a wide gap, and make the real one narrower still."], "structure": {"cell": {"a": 4.206, "c": 24.178}, "sites": [["Cs", "3a", 0, 0, 0], ["Nd", "3b", 0, 0, 0.5], ["S", "6c", 0, 0, 0.2296]], "relaxed_in": "r²SCAN+rVV10", "starting_structure": "a calculated one from the Materials Project"}, "values": {"electron_frohlich_coupling": 2.0, "electron_polaron_binding_meV": 67, "electron_polaron_mass_m_e": 0.76, "hole_frohlich_coupling": 2.6, "hole_polaron_binding_meV": 87, "hole_polaron_mass_m_e": 1.6, "mean_longitudinal_polar_phonon_meV": 33}, "ground_state": {"method": "r²SCAN+rVV10", "program": "our DFT code", "energy_above_hull_meV_per_atom": 0, "magnetic_order_without_4f_moments": "none"}, "notes_on_the_results": {"notes": ["ε∞ is 4.66 and ε₀ is 12.4, and 1/ε∞ − 1/ε₀, as a mean over directions, is 0.133. The longitudinal polar modes that screen most lie between 26 and 35 meV.", "Electrons, at the zone-boundary point k = (0, 0.5, 1): the conductivity mass is 0.49, and α uses ⟨√m⟩² = 0.54. Summed over the polar modes, α is 2.00, and with a mean phonon of 33 meV the length √(ħ/2mω) is 14.7 Å. The polaron is bound by 67.0 meV, and its mass is 0.76. With the band's anisotropy, the coupling is taken to add to the polaron's mass as α = 2.23 would in a round band. By direction and band, the masses run from about 0.32 to 1.4 or more, so one mass stands for them only roughly.", "Holes, at Γ: the conductivity mass is 0.85, and α uses ⟨√m⟩² = 0.90, over 2 bands. Summed over the polar modes, α is 2.60, and with a mean phonon of 32 meV the length √(ħ/2mω) is 11.4 Å. The polaron is bound by 86.9 meV, and its mass is 1.6. With the band's anisotropy, the coupling is taken to add to the polaron's mass as α = 3.01 would in a round band. The bands' mixing, which is left out, would make the polaron heavier. By direction and band, the masses run from about 0.28 to 2.8 or more, so one mass stands for them only roughly."]}, "run_times": {"this_property": ["Our DFT code, r²SCAN+rVV10 finite-difference Γ-point phonons with their ground state (4 atoms, 196 k-points): 87 s on 16 vCPUs (AMD EPYC).", "Our DFT code, r²SCAN DFPT permittivity and Born charges with their ground state (4 atoms, 196 k-points, 256-point k-mesh for the field's response in a reduced basis, 672-point k-mesh for the sum of the electric susceptibility): 2.0 min on 4 vCPUs (AMD EPYC).", "Our DFT code, r²SCAN+rVV10 single point with band energies, 2 runs (4 atoms, 100 k-points): 7 s (bands at 56 k-points) and 11 s (bands at 98 k-points) on 4 vCPUs (AMD EPYC).", "Together these used 33 vCPU-minutes."]}}